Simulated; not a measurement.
{"formula": "HfTiZn2", "space_group": "P4/mmm", "property": "relaxed structure and formation energy", "method": {"name": "r²SCAN", "program": "dft", "known_error": "On alloys and other crystals with few anions or none in our tests, it missed measured formation enthalpies by 0.05 eV per atom and volumes by 1.5% on average. Its competing phases and elements may have used any of our builds. Put on one zero, their energies agreed within 0.13 meV per atom in nine of ten, but about one magnetic run in fifty ended in another state."}, "notes": ["A learned potential took the relaxation's first steps, and DFT finished it. No distortion of lower symmetry was looked for, except any that an order of spins or orbitals brings, so the crystal may be unstable against one.", "The values with spin–orbit coupling rest on a further run, with no atom moved and the spins started along c. All the others leave it out.", "The hull is built from a list of measured and predicted phases of these elements, in the same method. Most of those were relaxed by a learned potential and then loosely by DFT, which in a few left the potential's cell as it was.", "In our tests the cohesive energies of 22 transition metals missed by 0.4 eV per atom on average, and a compound carries its elements' errors in proportion.", "The states at the Fermi level are averaged over about 0.1 eV.", "The formation energy is relative to hcp Hf, ω-Ti (lower in r²SCAN than its usual form) and hcp Zn.", "A non-collinear magnetic order, of which none was calculated, may be lower.", "r²SCAN can give a metal moments that are too large, or that the real one lacks, and can choose the wrong order."], "structure": {"cell": {"a": 4.162, "c": 3.85}, "sites": [["Hf", "1a", 0, 0, 0], ["Ti", "1c", 0.5, 0.5, 0], ["Zn", "2e", 0, 0.5, 0.5]], "relaxed_in": "r²SCAN", "before_relaxation": {"source": "a calculated one from the Alexandria database", "space_group": "P4/mmm", "cell": {"a": 4.21, "c": 3.808}, "sites": [["Hf", "1a", 0, 0, 0], ["Ti", "1c", 0.5, 0.5, 0], ["Zn", "2e", 0, 0.5, 0.5]]}}, "values": {"formation_energy_eV_per_atom": -0.221, "energy_above_hull_meV_per_atom": 34, "cohesive_energy_eV_per_atom": 3.72, "band_gap_eV": 0.0, "states_at_fermi_level_per_eV_per_atom": 0.42, "unenhanced_sommerfeld_coefficient_mJ_per_K2_per_mol_of_atoms": 1.0, "density_g_per_cm3": 8.89, "volume_Å3_per_atom": 16.68, "magnetic_order": "antiferromagnetic", "kind_of_order_is_decided_in_this_method": true, "net_moment_μB_per_formula_unit": 0.0, "formation_energy_with_spin_orbit_eV_per_atom": -0.221, "band_gap_with_spin_orbit_eV": 0.0, "states_at_fermi_level_with_spin_orbit_per_eV_per_atom": 0.43, "dimensions_of_bonding": 3, "is_polar": false, "nearest_neighbours_Å": {"Hf–Zn": 2.84, "Ti–Zn": 2.84}, "neighbours": {"Hf": "8 Zn at 2.84 Å and 4 Ti at 2.94 Å [cuboctahedron]", "Ti": "8 Zn at 2.84 Å and 4 Hf at 2.94 Å [cuboctahedron]", "Zn": "4 Hf at 2.84 Å, 4 Ti at 2.84 Å and 4 Zn at 2.94 Å [cuboctahedron]"}, "shortest_distances_of_other_pairs_Å": {"Hf–Hf": 3.85, "Ti–Ti": 3.85}, "lowest_mixture_of_other_formulas": [{"formula": "TiZn", "space_group": "P4/mmm", "share_of_atoms": 0.5, "formation_energy_eV_per_atom": -0.263, "structure_is_by_analogy": true}, {"formula": "Hf6Zn7", "space_group": "R-3m", "share_of_atoms": 0.406, "formation_energy_eV_per_atom": -0.256, "structure_is_from": "OQMD"}, {"formula": "Hf2Zn", "space_group": "I4/mmm", "share_of_atoms": 0.094, "formation_energy_eV_per_atom": -0.202, "structure_is_from": "the Materials Project"}], "energy_above_that_mixture_meV_per_atom": 34}, "notes_on_the_results": {"notes": ["Another structure of this formula, one from the Materials Project in space group Fm-3m, lies 2 meV per atom below the crystal, which counts as a tie, and its volume is about 2% smaller."]}, "run_times": {"relaxation_and_ground_state": ["The learned potential PET-MAD, first guess at the structure, which DFT may not use (4 atoms): 13 s on 4 vCPUs (Intel Xeon).", "r²SCAN single point, 12 runs: from 7 s (4 atoms, 432 k-points, spin-polarised, light settings) to 53 s (16 atoms, 144 k-points, spin-polarised, light settings) on 4 vCPUs, summing to 3.8 min.", "r²SCAN single point, 2 runs (spin-polarised): 19 s (8 atoms, 1,536 k-points) and 38 s (16 atoms, 216 k-points, light settings) on 16 vCPUs (Intel Xeon).", "r²SCAN relaxation (4 atoms, 588 k-points, spin-polarised, 5 steps): 19 s on 4 vCPUs (AMD EPYC).", "r²SCAN relaxation, 4 runs (spin-polarised, 5 steps): from 20 s (4 atoms, 3,072 k-points) to 34 s (8 atoms, 1,536 k-points) on 16 vCPUs (Intel Xeon), summing to 1.8 min.", "r²SCAN single point with band energies (8 atoms, 1,536 k-points, bands at 165 k-points, spin-polarised): 22 s on 16 vCPUs (Intel Xeon).", "r²SCAN single point with density of states (8 atoms, 128 k-points, 1,024-point k-mesh for the density of states, spin-polarised): 25 s on 4 vCPUs (AMD EPYC).", "r²SCAN+SOC single point with density of states (8 atoms, 128 k-points, 1,024-point k-mesh for the density of states): 48 s on 16 vCPUs (Intel Xeon).", "Together these used 81 vCPU-minutes."]}}